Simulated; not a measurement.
{"formula": "Ti2Sb", "space_group": "Pnma", "property": "optical response and colour of a metal", "method": {"name": "r²SCAN", "program": "dft", "known_error": "In our tests on 21 metals, its reflectance near 633 nm missed the measured one by 4 percentage points in the median, but by 19 to 28 in copper, TiN and AuAl₂, and in an earlier test by 38 in VN."}, "notes": ["The spectrum is that of independent particles, without local fields or spin–orbit coupling. The free electrons' damping isn't calculated, but taken as 0.1 eV. The transitions between bands are smeared by 0.1 eV, and their lifetimes, which would smooth peaks and dips, are left out.", "A reflectance is a flat surface's at normal incidence, and the colour is that of its mirror reflection in daylight. They and ε are means over polarisations. The film is free-standing and has that mean ε, and the sunlight is AM1.5G. The sphere is far smaller than the wavelength, and a value for a range is a mean over photon energy.", "The lowest plasmon is taken as the first energy at which ε₁ rises through zero with an ε₂ under 2, or under 5 if that zero is sharp. The strongest peak of energy loss can lie far higher. Over 8 eV ε₁ often grazes zero, so the plasmon can be many eV wide, and another zero could have counted. Its energy hasn't been tested against measurement."], "structure": {"cell": {"a": 6.974, "b": 3.709, "c": 8.707}, "sites": [["Ti", "4c", 0.0706, 0.25, 0.1877], ["Ti", "4c", 0.1246, 0.25, 0.5707], ["Sb", "4c", 0.2245, 0.25, 0.8761]], "relaxed_in": "r²SCAN", "starting_structure": "a calculated one from the Alexandria database"}, "values": {"unscreened_plasma_energy_of_free_electrons_eV": 2.69, "least_unscreened_plasma_energy_over_polarisations_eV": 2.37, "polarisation_of_plasmon_and_onset": "along b", "lowest_plasmon_eV": 17.55, "interband_onset_eV": null, "reflectance_percent": {"450 nm": 47, "550 nm": 51, "633 nm": 52, "650 nm": 52}, "permittivity_at_633_nm": {"ε1": 1.7, "ε2": 19}, "interband_ε2": {"0.5 eV": 68, "0.75 eV": 35, "1 eV": 30, "1.25 eV": 27, "1.5 eV": 25, "2 eV": 19, "3 eV": 11, "5 eV": 9.4}, "colour_CIELAB": {"L*": 77, "a*": -2, "b*": 4, "C*": 4}, "sunlight_absorbed_by_an_opaque_piece_percent": 46, "daylight_through_a_10_nm_film_percent": 25, "width_of_hyperbolic_range_eV": 0.0, "absorption_of_a_small_sphere_in_water_um2_per_um3": {"400 to 700 nm": 17, "700 to 1350 nm": 5.3}, "mean_interband_ε2_from_800_to_2500_nm": 34}, "ground_state": {"method": "r²SCAN", "program": "dft", "energy_above_hull_meV_per_atom": 29, "magnetic_order": "none"}, "notes_on_the_results": {"notes": ["The free electrons' plasma energy is 2.69 eV (2.4 along a, 3.1 along b and 2.5 along c). The plasmon is given for light polarised along b, where the crystal conducts best. That polarisation's ε₁ first rises through zero at 0.70 eV, but with an ε₂ of 40 that is too damped to count as a plasmon. The lowest zero that is sharp, or has little loss, is the plasmon at 17.55 eV.", "Up to 8 eV, the mean ε₂ of the transitions between bands has a local peak of 12 at 4.5 eV. For light polarised along b, the ε₂ of the transitions between bands is already over 1 at 0.3 eV, the lowest energy that is looked at, so no onset is given. A clear window, in which it stays under 1 just above the plasmon, is looked for only where the plasmon lies under 5 eV.", "At 633 nm, by axis, ε is −0.39 + 19i along a, 1.5 + 20i along b and 4.0 + 18i along c. Depending on the polarisation, it reflects 54% along a, 52% along b and 49% along c, a contrast of 5 points.", "The absorption of a small sphere of it in water has no strong, clear peak between 0.5 and 5 eV, but rises to 52 μm² per μm³ by 5 eV. The sphere's plasmon needs ε₁ near −3.5 and a small ε₂.", "From 4.57 eV to 6.56 eV, ε₁ is negative for one polarisation and positive for another, and that is the widest of several such stretches. But to count as hyperbolic it has to be larger in size than ε₂ in both, and no such range is 0.05 eV wide. Within that stretch it comes nearest at 6.26 eV, where ε is −1.7 + 8.6i along a, −0.52 + 8.1i along b and 1.9 + 9.1i along c.", "The remaining notes are on the crystal's structure and ground state.", "The crystal lies 29 meV per atom above another structure of this formula, one from our own calculations in space group Cmce."]}, "run_times": {"this_property": ["r²SCAN single point with independent-particle optics (12 atoms, 270 k-points, 135-point k-mesh for the optics, 186 bands, k·p interpolation between the k-points): 3.5 min on 4 vCPUs (Intel Xeon)."]}}